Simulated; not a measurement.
{"formula": "C5H3BrO2", "space_group": "P2_1/c", "property": "refractive index and optical absorption", "method": {"name": "r²SCAN+rVV10 by independent particles, moved to HSE06's gap, without excitons, local fields, phonons or spin–orbit coupling", "program": "dft", "known_error": "In our tests on three crystals of molecules or rare-gas atoms the refractive index was 6 to 9% too high, partly because their relaxed cells are denser than the measured ones."}, "notes": ["Local fields, which are strong in a molecule or a molecular ion, would lower the index most along its bonds, and can halve the birefringence, though they hardly changed a carbonate's.", "The onsets rest on HSE06's gap, which is too narrow in such crystals, and leave out excitons, which lower a real edge and so take back much of that error, or reverse it. In our two tests, that gap lay 0.3 and 0.4 eV above the measured edge of absorption.", "Coordinates of k are in the reciprocal axes of the conventional cell.", "The remaining notes are on the crystal's structure and ground state.", "In a crystal of molecules, the gap in r²SCAN+rVV10 was typically 35 to 45% narrower than by G₀W₀ in our tests."], "structure": {"cell": {"a": 7.93, "b": 5.863, "c": 13.121, "beta": 121.91}, "sites": [["C", "4e", 0.1361, 0.2416, 0.4821], ["C", "4e", 0.1666, 0.0954, 0.4131], ["C", "4e", 0.2155, 0.1959, 0.6065], ["C", "4e", 0.2746, 0.6088, 0.9639], ["C", "4e", 0.3505, 0.6533, 0.0813], ["H", "4e", 0.0521, 0.1024, 0.9448], ["H", "4e", 0.1108, 0.1333, 0.3197], ["H", "4e", 0.4369, 0.6988, 0.6304], ["O", "4e", 0.2014, 0.1886, 0.1785], ["O", "4e", 0.324, -0.007, 0.6506], ["Br", "4e", 0.3087, 0.6885, 0.3648]], "relaxed_in": "r²SCAN+rVV10", "starting_structure": "a measured one from the Crystallography Open Database"}, "values": {"refractive_index_at_long_wavelengths": 1.81, "electronic_permittivity": 3.29, "refractive_index_at_589_nm": 1.87, "refractive_index_at_589_nm_by_polarisation": {"nearly perpendicular to the bc plane": 1.65, "along b": 1.93, "at 3° from c": 2.02}, "birefringence_at_long_wavelengths": 0.336, "birefringence_at_589_nm": 0.363, "abbe_number": 17, "onset_of_direct_absorption_at_1_per_μm_eV": 3.6, "onset_above_band_gap_eV": 0.18, "onset_of_direct_absorption_at_10_per_μm_eV": 3.82, "direct_absorption_at_589_nm_per_μm": 0, "efficiency_of_an_ideal_solar_cell_0.5_μm_thick_by_direct_absorption_percent": 0.8}, "ground_state": {"method": "r²SCAN+rVV10", "program": "dft", "energy_above_hull_meV_per_atom": 326, "magnetic_order": "none"}, "notes_on_the_results": {"notes": ["Every transition is moved up by 0.82 eV, which makes the least direct gap 3.59 eV, as in HSE06. The band gap in HSE06 is 3.42 eV, and without phonons nothing is absorbed between the two.", "The transition across r²SCAN+rVV10's least direct gap, at the zone-boundary point k = (0.5, 0.5, −0.5), is forbidden or nearly so: its Kane energy 2|p|²/m is under 0.01 eV. The first transition at that point whose mean Kane energy is 1 eV or more lies 0.25 eV higher.", "Some polarisation reaches 1 per μm at 3.59 eV, and at 3.80 eV all of them do, a spread of 0.21 eV. The first polarisation lies along b and the last at 5° from a, 90° apart.", "Up to 11 eV, the mean ε₂, smoothed by 0.1 eV, has peaks of 2.5 at 3.9 eV, 5.6 at 5.8 eV, 1.8 at 7.3 eV and 3.7 at 10.2 eV.", "The remaining notes are on the crystal's structure and ground state.", "Its volume ends 6% smaller than in the measured structure from which it began. The calculation leaves out thermal and zero-point expansion.", "Another structure of this formula, a measured one (COD 4027137) in space group Pna2_1, made of separate C₅H₃O₂Br molecules whose atoms are bonded differently, lies 10 meV per atom below the crystal."]}, "run_times": {"this_property": ["HSE06 single point with band energies (44 atoms, 18 k-points, bands at 7 k-points): 37 s on 16 vCPUs (AMD EPYC).", "r²SCAN+rVV10 single point with independent-particle optics (44 atoms, 36 k-points, 18-point k-mesh for the optics, 202 bands, k·p interpolation between the k-points): 26 s on 16 vCPUs (AMD EPYC).", "r²SCAN+rVV10 single point with independent-particle optics (44 atoms, 36 k-points, 1 k-point for the optics, 65 empty bands): 22 s on 16 vCPUs (AMD EPYC).", "Together these used 23 vCPU-minutes."]}}